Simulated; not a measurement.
{"material": "AuGa₂ on 4H-SiC(0001)", "family": "contacts to silicon carbide", "design": {"semiconductor": "4H-SiC", "face": "(0001)", "contact": "AuGa2"}, "name": "AuGa₂ on 4H-SiC(0001)", "semiconductor": "4H-SiC", "semiconductor_face": "(0001)", "contact": "AuGa2", "contact_structure": "fluorite type", "contact_space_group": "Fm-3m", "spin": "none, so any magnetic order is left out", "terminating_element": null, "segregated_element": null, "method": "Periodic cells of alternating semiconductor and contact, each with two interfaces and its own orientation of the contact, which takes the strain. The learned potential PET-MAD chose each cell's endings and arrangement. Our DFT code then relaxed all but the semiconductor's middle in r²SCAN (PAW, 480 eV). That build's own runs of the bulk crystals set its energies and levels against tables of the crystals' lattices, energies of formation and HSE06 band edges. Those tables and the comparison with measurements were made beforehand, with older builds of our DFT code. The potential searched cell 2 twice, on slabs with 6 and with 12 Å of the contact, and the first structure was kept unless the second was over 0.02 J/m² lower by that potential. A barrier joins r²SCAN's Fermi level to the bulk's HSE06 band edges through the electrostatic potential in that middle, with spin–orbit coupling in the valence edge. It is the named face's, and the interface energy is the mean of that face's and the opposite one's. The interface energy is against the bulk semiconductor and the strained contact, whose strain energy is the learned potential's, at the chemical potentials given, which are in the middle of any range that is left free, and against the pure element for any added atoms. That with no reservoir has each cell at the potentials that favour it least, of those that the two crystals allow. A relaxation has settled once its forces are under 0.12 eV/Å and the next step promises under 0.03 eV, or once they are under 0.35 eV/Å and two steps have gained under 0.03 eV.", "check_against_measurements": {"summary": "This method failed its comparison with measurements on such contacts. Against 8 published barriers of cleanly laid or reacted contacts on bare 6H-SiC, it was 0.39 eV off (root mean square), and 0.18 eV too high on average. Seven more, on oxygen-covered 3C-SiC, were 0.71 eV too low. Over all 15, the difference between two contacts was 0.51 eV off, which is worse than the 0.41 eV of predicting none, and had the right sign in only 12 of 23 pairs that differ by 0.2 eV or more. Most compounds, and interface energies, are unchecked. The calculated gaps are 0.11 to 0.14 eV under the measured ones in Hara's thesis (Kyoto University). So these values are this method's, and aren't known to be a real contact's.", "properties": {}}, "notes": ["on this polar face the barrier is rough, as the potential's slope in the semiconductor's middle is followed in a straight line to the face", "every interface is clean and at 0 K; the search lets the outer 3 to 4 Å of each crystal mix, which for a reactive metal can take up most or all of the contact, as that may be only 11 Å thick", "the search is short and can miss the lowest arrangement, and the barriers have no image lowering or band bending", "the k-mesh is shifted to leave out the zone's centre, so states at a band's very edge aren't sampled; a negative barrier means that the Fermi level lies in the band, and its size is rough", "VASP supplied the band edges' small steps from the k-mesh to the true extrema, and the spin–orbit shift", "the search could add or remove outer atoms, so the element that meets the contact needn't be the one that usually ends this face"], "electron_barrier_eV": 1.35, "hole_barrier_eV": 1.79, "hse06_band_gap_eV": 3.14, "interface_energy_J_per_m2": 1.45, "interface_energy_with_no_reservoir_J_per_m2": 1.54, "values_are": "means over the cells", "cells_without_a_result": 0, "barrier_standard_error_eV": 0.19, "barrier_standard_error_is": "from the 0.27 eV by which such a contact's cells usually scatter", "chemical_potentials_against_the_elements_eV": {"Si": -0.36, "C": -0.36, "Au": -0.34, "Ga": -0.17}, "cells": [{"contact_face": "(111)", "contact_strains_percent": [-5.7, -5.7], "area_angstrom2": 57.4, "formula": "C63Au12Ga30Si63", "electron_barrier_eV": 1.31, "hole_barrier_eV": 1.82, "interface_energy_J_per_m2": 1.55, "rough_electron_barrier_at_the_opposite_face_eV": 2.2, "k_mesh": [4, 4, 1], "largest_force_eV_per_angstrom": 0.102, "relaxation_settled": true, "thickest_mixed_layer_angstrom": 0.0, "contact_atoms": 42, "contact_atoms_over_3.6_angstrom_from_the_semiconductors": 28, "structure_from_the_learned_potential": {"lattice_angstrom": [[-1.538, 7.991, 0.0], [-6.152, -5.327, 0.0], [0.945, 2.545, 36.331]], "species": ["Ga", "Au", "Au", "Au", "Au", "Ga", "Ga", "Ga", "Ga", "Ga", "Ga", "Ga", "C", "C", "C", "C", "C", "C", "C", "Si", "Si", "Si", "Si", "Si", "Si", "Si", "C", "C", "C", "C", "C", "C", "C", "Si", "Si", "Si", "Si", "Si", "Si", "Si", "C", "C", "C", "C", "C", "C", "C", "Si", "Si", "Si", "Si", "Si", "Si", "Si", "C", "C", "C", "C", "C", "C", "C", "Si", "Si", "Si", "Si", "Si", "Si", "Si", "C", "C", "C", "C", "C", "C", "C", "Si", "Si", "Si", "Si", "Si", "Si", "Si", "C", "C", "C", "C", "C", "C", "C", "Si", "Si", "Si", "Si", "Si", "Si", "Si", "C", "C", "C", "C", "C", "C", "C", "Si", "Si", "Si", "Si", "Si", "Si", "Si", "C", "C", "C", "C", "C", "C", "C", "Si", "Si", "Si", "Si", "Si", "Si", "Si", "C", "C", "C", "C", "C", "C", "C", "Si", "Si", "Si", "Si", "Si", "Si", "Si", "Ga", "Ga", "Ga", "Ga", "Ga", "Ga", "Au", "Au", "Au", "Au", "Ga", "Ga", "Ga", "Ga", "Ga", "Ga", "Ga", "Ga", "Au", "Au", "Au", "Au", "Ga", "Ga", "Ga", "Ga", "Ga", "Ga", "Ga", "Ga"], "cartesian_positions_angstrom": [[-6.498, 2.772, -14.492], [-6.332, -1.827, -14.152], [-1.785, -0.772, -14.479], [-4.8, 0.688, -14.276], [-4.411, 4.566, -14.068], [-2.932, 0.279, -12.416], [-4.264, 2.606, -12.396], [-4.772, -2.911, -12.418], [-1.611, 2.553, -12.301], [-2.802, 5.438, -12.335], [-6.41, 0.08, -12.365], [-0.166, 0.065, -12.368], [-4.608, 2.656, -10.4], [-3.08, 0.005, -10.402], [-4.623, -2.688, -10.419], [-6.154, -0.002, -10.38], [-3.08, 5.331, -10.35], [-0.015, -0.009, -10.348], [-1.532, 2.674, -10.298], [-4.617, -0.895, -9.837], [-6.15, 1.774, -9.803], [-4.615, 4.433, -9.81], [-1.552, -0.889, -9.77], [-3.075, 1.775, -9.752], [-1.537, 4.444, -9.75], [-6.157, -3.558, -9.759], [-4.614, -0.896, -7.909], [-4.616, 4.434, -7.894], [-6.149, 1.775, -7.889], [-3.08, 1.772, -7.862], [-1.545, -0.885, -7.869], [-1.537, 4.445, -7.857], [-6.147, -3.555, -7.863], [-3.081, -1.781, -7.259], [-4.618, 0.878, -7.256], [-1.537, 6.222, -7.247], [-3.078, 3.553, -7.246], [-6.147, 3.547, -7.25], [-6.147, -1.776, -7.248], [-1.538, 0.888, -7.239], [-1.538, 0.889, -5.343], [-3.078, 3.553, -5.347], [-6.15, -1.775, -5.347], [-1.538, 6.219, -5.347], [-3.078, -1.777, -5.354], [-4.616, 0.884, -5.352], [-6.149, 3.55, -5.349], [-6.15, -3.552, -4.728], [-1.538, 4.441, -4.729], [-4.614, -0.889, -4.728], [-6.151, 1.775, -4.728], [-1.54, -0.888, -4.728], [-3.078, 1.775, -4.729], [-4.614, 4.44, -4.728], [-6.152, -3.552, -2.836], [-1.538, 4.44, -2.836], [-4.614, -0.888, -2.836], [-6.152, 1.776, -2.836], [-1.538, -0.888, -2.836], [-3.076, 1.776, -2.836], [-4.614, 4.44, -2.836], [-4.614, -2.664, -2.205], [-6.152, 0.0, -2.205], [-3.076, 0.0, -2.205], [-4.614, 2.664, -2.205], [0.0, 0.0, -2.205], [-1.538, 2.664, -2.205], [-3.076, 5.327, -2.205], [-4.614, -2.664, -0.312], [-6.152, 0.0, -0.312], [-3.076, 0.0, -0.312], [-4.614, 2.664, -0.312], [0.0, 0.0, -0.312], [-1.538, 2.664, -0.312], [-3.076, 5.327, -0.312], [-6.152, -3.552, 0.312], [-1.538, 4.44, 0.312], [-4.614, -0.888, 0.312], [-6.152, 1.776, 0.312], [-1.538, -0.888, 0.312], [-3.076, 1.776, 0.312], [-4.614, 4.44, 0.312], [-6.152, -3.552, 2.199], [-1.538, 4.44, 2.199], [-4.614, -0.888, 2.199], [-6.152, 1.776, 2.199], [-1.538, -0.888, 2.199], [-3.076, 1.776, 2.199], [-4.614, 4.44, 2.199], [-1.538, 0.888, 2.83], [-3.076, 3.552, 2.83], [-6.152, -1.776, 2.83], [-1.538, 6.215, 2.83], [-3.076, -1.776, 2.83], [-4.614, 0.888, 2.83], [-6.152, 3.552, 2.83], [-1.537, 0.89, 4.727], [-3.075, 3.553, 4.73], [-6.151, -1.774, 4.728], [-1.537, 6.217, 4.727], [-3.076, -1.775, 4.727], [-4.613, 0.888, 4.73], [-6.152, 3.554, 4.73], [-6.153, -3.548, 5.351], [-1.536, 4.441, 5.35], [-4.614, -0.889, 5.352], [-6.152, 1.777, 5.348], [-1.538, -0.887, 5.342], [-3.074, 1.776, 5.348], [-4.614, 4.442, 5.349], [-1.538, -0.884, 7.232], [-3.074, 1.775, 7.244], [-4.612, 4.443, 7.245], [-6.154, 1.779, 7.242], [-4.614, -0.892, 7.249], [-6.157, -3.545, 7.249], [-1.531, 4.446, 7.247], [-4.613, 2.664, 7.858], [-0.006, 0.006, 7.864], [-3.075, -0.005, 7.865], [-3.068, 5.336, 7.86], [-1.544, 2.673, 7.88], [-6.142, 0.006, 7.879], [-4.616, -2.67, 7.88], [-4.615, 2.663, 9.749], [-0.02, 0.012, 9.76], [-3.076, -0.018, 9.764], [-3.057, 5.342, 9.757], [-1.566, 2.686, 9.788], [-6.123, 0.018, 9.786], [-4.618, -2.693, 9.791], [-4.576, 4.426, 10.374], [-6.158, 1.817, 10.394], [-3.106, 1.756, 10.392], [-1.538, -0.886, 10.394], [-4.606, -0.92, 10.425], [-1.51, 4.471, 10.424], [-6.192, -3.542, 10.428], [-3.27, 1.305, 12.806], [-4.072, 4.431, 12.767], [-6.47, 2.198, 12.8], [-4.251, -1.29, 12.838], [-1.329, 4.986, 12.84], [-0.545, 1.626, 12.83], [-1.566, -0.935, 12.865], [-2.244, 3.119, 14.357], [-4.594, -3.531, 14.3], [-5.363, 0.47, 14.364], [-3.004, 0.868, 15.477], [-6.083, -1.754, 15.401], [-3.719, 5.119, 15.292], [-6.893, 2.267, 15.533], [-4.453, -3.552, 16.924], [-1.421, -0.743, 16.582], [-5.261, 0.563, 17.033], [-2.259, 3.144, 17.003], [-6.723, 2.391, 18.321], [-3.738, 5.083, 17.94], [-5.956, -1.809, 18.016], [-2.961, 0.934, 18.215], [-3.731, -1.338, 19.309], [-0.661, 1.441, 19.285], [-4.419, 2.93, 19.329], [-1.334, 5.357, 18.74], [-7.284, 1.816, 20.873], [-3.11, 5.163, 20.557], [-6.167, -1.349, 20.725], [-3.16, 0.95, 20.813]]}, "structure_relaxed_in_r2scan": {"lattice_angstrom": [[-1.538, 7.991, 0.0], [-6.152, -5.327, 0.0], [0.955, 2.521, 36.317]], "species": ["Ga", "Au", "Au", "Au", "Au", "Ga", "Ga", "Ga", "Ga", "Ga", "Ga", "Ga", "C", "C", "C", "C", "C", "C", "C", "Si", "Si", "Si", "Si", "Si", "Si", "Si", "C", "C", "C", "C", "C", "C", "C", "Si", "Si", "Si", "Si", "Si", "Si", "Si", "C", "C", "C", "C", "C", "C", "C", "Si", "Si", "Si", "Si", "Si", "Si", "Si", "C", "C", "C", "C", "C", "C", "C", "Si", "Si", "Si", "Si", "Si", "Si", "Si", "C", "C", "C", "C", "C", "C", "C", "Si", "Si", "Si", "Si", "Si", "Si", "Si", "C", "C", "C", "C", "C", "C", "C", "Si", "Si", "Si", "Si", "Si", "Si", "Si", "C", "C", "C", "C", "C", "C", "C", "Si", "Si", "Si", "Si", "Si", "Si", "Si", "C", "C", "C", "C", "C", "C", "C", "Si", "Si", "Si", "Si", "Si", "Si", "Si", "C", "C", "C", "C", "C", "C", "C", "Si", "Si", "Si", "Si", "Si", "Si", "Si", "Ga", "Ga", "Ga", "Ga", "Ga", "Ga", "Au", "Au", "Au", "Au", "Ga", "Ga", "Ga", "Ga", "Ga", "Ga", "Ga", "Ga", "Au", "Au", "Au", "Au", "Ga", "Ga", "Ga", "Ga", "Ga", "Ga", "Ga", "Ga"], "cartesian_positions_angstrom": [[-6.487, 2.807, -14.455], [-6.346, -1.818, -14.133], [-1.792, -0.772, -14.419], [-4.789, 0.675, -14.314], [-4.408, 4.555, -14.016], [-2.904, 0.311, -12.382], [-4.275, 2.584, -12.382], [-4.786, -2.899, -12.402], [-1.634, 2.609, -12.293], [-2.8, 5.435, -12.316], [-6.377, 0.1, -12.36], [-0.112, -0.071, -12.352], [-4.607, 2.652, -10.394], [-3.075, 0.004, -10.39], [-4.623, -2.688, -10.415], [-6.149, -0.002, -10.377], [-3.075, 5.333, -10.345], [-0.014, -0.004, -10.346], [-1.533, 2.677, -10.305], [-4.613, -0.895, -9.828], [-6.146, 1.77, -9.789], [-4.615, 4.433, -9.805], [-1.552, -0.89, -9.757], [-3.074, 1.774, -9.741], [-1.532, 4.446, -9.742], [-6.156, -3.552, -9.755], [-4.614, -0.895, -7.905], [-4.618, 4.435, -7.892], [-6.152, 1.777, -7.883], [-3.081, 1.774, -7.859], [-1.545, -0.884, -7.865], [-1.538, 4.447, -7.856], [-6.15, -3.554, -7.863], [-3.082, -1.78, -7.256], [-4.619, 0.879, -7.254], [-1.54, 6.222, -7.243], [-3.08, 3.555, -7.246], [-6.149, 3.549, -7.248], [-6.149, -1.774, -7.248], [-1.54, 0.888, -7.239], [-1.54, 0.889, -5.344], [-3.079, 3.553, -5.348], [-6.151, -1.776, -5.348], [-1.539, 6.219, -5.346], [-3.08, -1.778, -5.353], [-4.617, 0.883, -5.352], [-6.15, 3.55, -5.348], [-6.151, -3.552, -4.729], [-1.538, 4.441, -4.73], [-4.615, -0.89, -4.728], [-6.152, 1.775, -4.728], [-1.541, -0.888, -4.729], [-3.079, 1.776, -4.73], [-4.615, 4.44, -4.728], [-6.152, -3.552, -2.836], [-1.538, 4.44, -2.836], [-4.614, -0.888, -2.836], [-6.152, 1.776, -2.836], [-1.538, -0.888, -2.836], [-3.076, 1.776, -2.836], [-4.614, 4.44, -2.836], [-4.614, -2.664, -2.205], [-6.152, 0.0, -2.205], [-3.076, 0.0, -2.205], [-4.614, 2.664, -2.205], [0.0, 0.0, -2.205], [-1.538, 2.664, -2.205], [-3.076, 5.327, -2.205], [-4.614, -2.664, -0.312], [-6.152, 0.0, -0.312], [-3.076, 0.0, -0.312], [-4.614, 2.664, -0.312], [0.0, 0.0, -0.312], [-1.538, 2.664, -0.312], [-3.076, 5.327, -0.312], [-6.152, -3.552, 0.312], [-1.538, 4.44, 0.312], [-4.614, -0.888, 0.312], [-6.152, 1.776, 0.312], [-1.538, -0.888, 0.312], [-3.076, 1.776, 0.312], [-4.614, 4.44, 0.312], [-6.152, -3.552, 2.199], [-1.538, 4.44, 2.199], [-4.614, -0.888, 2.199], [-6.152, 1.776, 2.199], [-1.538, -0.888, 2.199], [-3.076, 1.776, 2.199], [-4.614, 4.44, 2.199], [-1.538, 0.888, 2.83], [-3.076, 3.552, 2.83], [-6.152, -1.776, 2.83], [-1.538, 6.215, 2.83], [-3.076, -1.776, 2.83], [-4.614, 0.888, 2.83], [-6.152, 3.552, 2.83], [-1.536, 0.89, 4.726], [-3.074, 3.553, 4.73], [-6.151, -1.774, 4.728], [-1.536, 6.216, 4.726], [-3.076, -1.775, 4.726], [-4.614, 0.888, 4.731], [-6.152, 3.554, 4.731], [-6.152, -3.547, 5.35], [-1.534, 4.441, 5.349], [-4.613, -0.889, 5.349], [-6.152, 1.778, 5.347], [-1.537, -0.886, 5.339], [-3.074, 1.776, 5.346], [-4.612, 4.442, 5.347], [-1.536, -0.885, 7.227], [-3.075, 1.773, 7.241], [-4.606, 4.443, 7.242], [-6.153, 1.783, 7.241], [-4.612, -0.894, 7.246], [-6.157, -3.544, 7.247], [-1.529, 4.445, 7.244], [-4.611, 2.666, 7.86], [-0.007, 0.007, 7.861], [-3.072, -0.008, 7.861], [-3.064, 5.336, 7.859], [-1.547, 2.672, 7.878], [-6.14, 0.009, 7.876], [-4.611, -2.673, 7.877], [-4.612, 2.668, 9.757], [-0.019, 0.018, 9.762], [-3.077, -0.018, 9.765], [-3.054, 5.345, 9.762], [-1.567, 2.683, 9.79], [-6.127, 0.023, 9.782], [-4.61, -2.69, 9.787], [-4.573, 4.43, 10.385], [-6.158, 1.824, 10.401], [-3.11, 1.755, 10.397], [-1.537, -0.881, 10.364], [-4.615, -0.917, 10.422], [-1.508, 4.468, 10.419], [-6.183, -3.53, 10.42], [-3.229, 1.273, 12.8], [-4.098, 4.513, 12.78], [-6.544, 2.149, 12.79], [-4.286, -1.26, 12.82], [-1.366, 4.937, 12.817], [-0.501, 1.661, 12.812], [-1.56, -0.907, 12.846], [-2.227, 3.08, 14.355], [-4.6, -3.524, 14.32], [-5.394, 0.49, 14.376], [-3.052, 0.863, 15.484], [-6.09, -1.745, 15.422], [-3.747, 5.012, 15.314], [-6.878, 2.289, 15.567], [-4.467, -3.542, 16.965], [-1.447, -0.802, 16.478], [-5.276, 0.582, 17.066], [-2.233, 3.086, 17.012], [-6.735, 2.425, 18.339], [-3.7, 5.062, 17.907], [-5.981, -1.764, 18.047], [-2.928, 0.865, 18.204], [-3.724, -1.39, 19.357], [-0.665, 1.47, 19.325], [-4.375, 2.912, 19.3], [-1.332, 5.412, 18.821], [-7.294, 1.872, 20.914], [-3.147, 5.185, 20.544], [-6.146, -1.372, 20.775], [-3.133, 0.888, 20.822]]}}, {"contact_face": "(111)", "contact_strains_percent": [7.0, 7.0], "area_angstrom2": 73.7, "formula": "C81Au17Ga32Si81", "electron_barrier_eV": 1.38, "hole_barrier_eV": 1.76, "interface_energy_J_per_m2": 1.36, "rough_electron_barrier_at_the_opposite_face_eV": 2.28, "k_mesh": [4, 4, 1], "largest_force_eV_per_angstrom": 0.071, "relaxation_settled": true, "thickest_mixed_layer_angstrom": 0.0, "contact_atoms": 49, "contact_atoms_over_3.6_angstrom_from_the_semiconductors": 31, "structure_from_the_learned_potential": {"lattice_angstrom": [[9.227, 0.0, 0.0], [-4.614, 7.991, 0.0], [4.906, -0.271, 35.749]], "species": ["Au", "Au", "Au", "Au", "Ga", "Ga", "Ga", "Ga", "Ga", "Ga", "Ga", "Ga", "C", "C", "C", "C", "C", "C", "C", "C", "C", "Si", "Si", "Si", "Si", "Si", "Si", "Si", "Si", "Si", "C", "C", "C", "C", "C", "C", "C", "C", "C", "Si", "Si", "Si", "Si", "Si", "Si", "Si", "Si", "Si", "C", "C", "C", "C", "C", "C", "C", "C", "C", "Si", "Si", "Si", "Si", "Si", "Si", "Si", "Si", "Si", "C", "C", "C", "C", "C", "C", "C", "C", "C", "Si", "Si", "Si", "Si", "Si", "Si", "Si", "Si", "Si", "C", "C", "C", "C", "C", "C", "C", "C", "C", "Si", "Si", "Si", "Si", "Si", "Si", "Si", "Si", "Si", "C", "C", "C", "C", "C", "C", "C", "C", "C", "Si", "Si", "Si", "Si", "Si", "Si", "Si", "Si", "Si", "C", "C", "C", "C", "C", "C", "C", "C", "C", "Si", "Si", "Si", "Si", "Si", "Si", "Si", "Si", "Si", "C", "C", "C", "C", "C", "C", "C", "C", "C", "Si", "Si", "Si", "Si", "Si", "Si", "Si", "Si", "Si", "C", "C", "C", "C", "C", "C", "C", "C", "C", "Si", "Si", "Si", "Si", "Si", "Si", "Si", "Si", "Si", "Ga", "Ga", "Ga", "Ga", "Au", "Au", "Ga", "Au", "Au", "Au", "Ga", "Ga", "Ga", "Au", "Au", "Au", "Au", "Ga", "Ga", "Ga", "Ga", "Ga", "Ga", "Ga", "Ga", "Au", "Au", "Au", "Au", "Ga", "Ga", "Ga", "Ga", "Ga", "Ga", "Ga", "Ga"], "cartesian_positions_angstrom": [[6.192, 2.052, -13.986], [-0.365, 6.813, -14.054], [3.227, 6.879, -14.111], [1.673, 2.688, -12.675], [1.466, 7.922, -12.455], [-1.23, 2.771, -12.36], [4.478, 2.93, -12.32], [-0.092, 4.974, -12.329], [2.746, 0.039, -12.329], [0.2, 0.058, -12.392], [3.209, 5.072, -12.332], [-3.208, 5.579, -12.355], [1.522, 7.981, -10.438], [-1.527, 2.655, -10.368], [-3.08, 5.331, -10.343], [4.614, 2.667, -10.346], [-0.001, 5.316, -10.361], [3.068, 5.325, -10.346], [3.065, 0.002, -10.35], [-0.009, 0.001, -10.367], [1.546, 2.661, -10.384], [6.155, 1.771, -9.82], [3.069, 7.103, -9.812], [-0.012, 7.096, -9.809], [-1.543, 4.432, -9.771], [4.61, 4.442, -9.744], [3.07, 1.779, -9.778], [0.013, 1.774, -9.787], [1.538, 4.426, -9.78], [-3.086, 7.11, -9.745], [6.154, 1.768, -7.901], [3.07, 7.105, -7.895], [-0.001, 7.1, -7.895], [-1.541, 4.436, -7.871], [4.612, 4.44, -7.856], [3.075, 1.776, -7.871], [0.006, 1.775, -7.876], [-3.081, 7.104, -7.857], [1.537, 4.434, -7.872], [4.616, 0.884, -7.26], [7.691, 0.886, -7.26], [6.152, 3.543, -7.249], [1.536, 6.214, -7.259], [-1.537, 6.213, -7.248], [4.607, 6.218, -7.242], [0.0, 3.548, -7.247], [3.073, 3.548, -7.241], [1.54, 0.89, -7.241], [1.538, 6.216, -5.354], [4.616, 0.886, -5.354], [3.075, 3.551, -5.344], [4.611, 6.216, -5.344], [7.689, 0.886, -5.354], [6.152, 3.548, -5.348], [-1.536, 6.214, -5.348], [1.539, 0.889, -5.343], [0.0, 3.551, -5.347], [3.074, 7.103, -4.729], [6.153, 1.773, -4.73], [4.614, 4.438, -4.728], [-3.075, 7.103, -4.728], [-0.001, 1.775, -4.729], [-1.537, 4.437, -4.729], [0.002, 7.103, -4.73], [3.078, 1.775, -4.728], [1.537, 4.44, -4.729], [3.076, 7.103, -2.836], [6.152, 1.776, -2.836], [4.614, 4.44, -2.836], [-3.076, 7.103, -2.836], [0.0, 1.776, -2.836], [-1.538, 4.44, -2.836], [-0.0, 7.103, -2.836], [3.076, 1.776, -2.836], [1.538, 4.44, -2.836], [0.0, 0.0, -2.205], [7.69, 2.664, -2.205], [6.152, 5.327, -2.205], [-1.538, 7.991, -2.205], [1.538, 2.664, -2.205], [-0.0, 5.327, -2.205], [1.538, 7.991, -2.205], [4.614, 2.664, -2.205], [3.076, 5.327, -2.205], [0.0, 0.0, -0.312], [7.69, 2.664, -0.312], [6.152, 5.327, -0.312], [-1.538, 7.991, -0.312], [1.538, 2.664, -0.312], [-0.0, 5.327, -0.312], [1.538, 7.991, -0.312], [4.614, 2.664, -0.312], [3.076, 5.327, -0.312], [3.076, 7.103, 0.312], [6.152, 1.776, 0.312], [4.614, 4.44, 0.312], [-3.076, 7.103, 0.312], [0.0, 1.776, 0.312], [-1.538, 4.44, 0.312], [-0.0, 7.103, 0.312], [3.076, 1.776, 0.312], [1.538, 4.44, 0.312], [3.076, 7.103, 2.199], [6.152, 1.776, 2.199], [4.614, 4.44, 2.199], [-3.076, 7.103, 2.199], [0.0, 1.776, 2.199], [-1.538, 4.44, 2.199], [-0.0, 7.103, 2.199], [3.076, 1.776, 2.199], [1.538, 4.44, 2.199], [1.538, 6.215, 2.83], [4.614, 0.888, 2.83], [3.076, 3.552, 2.83], [4.614, 6.215, 2.83], [7.69, 0.888, 2.83], [6.152, 3.552, 2.83], [-1.538, 6.215, 2.83], [1.538, 0.888, 2.83], [0.0, 3.552, 2.83], [1.538, 6.217, 4.73], [4.612, 0.888, 4.726], [3.077, 3.553, 4.731], [4.616, 6.216, 4.728], [7.692, 0.887, 4.727], [6.151, 3.553, 4.727], [-1.539, 6.218, 4.726], [1.54, 0.888, 4.726], [0.001, 3.553, 4.73], [3.079, 7.101, 5.35], [6.151, 1.775, 5.341], [4.614, 4.442, 5.352], [-3.075, 7.106, 5.351], [0.003, 1.774, 5.346], [-1.538, 4.444, 5.346], [-0.003, 7.104, 5.347], [3.076, 1.776, 5.349], [1.54, 4.441, 5.353], [6.152, 1.773, 7.229], [-1.54, 4.45, 7.239], [0.004, 1.777, 7.236], [4.615, 4.444, 7.248], [-0.006, 7.105, 7.242], [3.082, 7.099, 7.245], [3.074, 1.777, 7.246], [-3.076, 7.11, 7.25], [1.541, 4.445, 7.252], [-1.536, 2.669, 7.844], [1.54, 7.984, 7.852], [4.617, 2.665, 7.859], [-0.0, 5.331, 7.872], [6.15, 5.336, 7.88], [-0.002, 0.006, 7.877], [1.535, 2.667, 7.872], [-1.54, 7.995, 7.879], [3.081, 5.327, 7.89], [-1.537, 2.673, 9.72], [1.539, 7.972, 9.735], [4.621, 2.66, 9.751], [6.148, 5.345, 9.782], [-0.002, 5.333, 9.778], [1.531, 2.669, 9.774], [-0.009, 0.014, 9.781], [3.071, 0.007, 9.794], [3.09, 5.318, 9.813], [6.162, 1.761, 10.33], [-1.545, 4.44, 10.389], [0.0, 7.116, 10.401], [3.086, 1.788, 10.397], [1.534, 4.441, 10.42], [-0.019, 1.796, 10.412], [3.073, 7.108, 10.422], [-3.083, 7.12, 10.437], [4.645, 4.421, 10.446], [6.531, 1.522, 12.669], [2.869, 2.271, 12.784], [-1.751, 4.147, 12.796], [0.38, 6.922, 12.827], [1.409, 4.477, 12.836], [-0.062, 1.931, 12.846], [-3.603, 7.36, 12.882], [4.737, 4.209, 12.865], [3.024, 7.005, 12.867], [-0.786, 5.547, 14.652], [1.548, 1.481, 14.931], [3.86, 5.522, 14.974], [6.035, 1.567, 15.055], [-3.19, 6.93, 15.486], [-0.738, 2.696, 15.533], [1.662, 6.909, 15.507], [3.787, 2.867, 15.333], [1.425, 4.259, 16.098], [3.853, 0.034, 16.05], [6.346, 4.274, 16.096], [8.4, 0.2, 16.376], [-3.294, 6.748, 18.063], [-0.79, 2.886, 18.105], [1.418, 7.008, 18.143], [3.88, 2.793, 17.94], [8.27, 0.231, 18.978], [6.124, 4.114, 18.714], [3.574, 0.034, 18.64], [1.517, 4.256, 18.689], [-0.765, 5.478, 19.36], [1.481, 1.56, 19.244], [3.848, 5.503, 19.401], [6.394, 1.988, 20.193], [8.569, 1.138, 21.407], [6.401, 4.616, 21.278], [4.276, 1.041, 21.066], [2.153, 4.331, 21.192]]}, "structure_relaxed_in_r2scan": {"lattice_angstrom": [[9.227, 0.0, 0.0], [-4.614, 7.991, 0.0], [4.823, -0.356, 35.796]], "species": ["Au", "Au", "Au", "Au", "Ga", "Ga", "Ga", "Ga", "Ga", "Ga", "Ga", "Ga", "C", "C", "C", "C", "C", "C", "C", "C", "C", "Si", "Si", "Si", "Si", "Si", "Si", "Si", "Si", "Si", "C", "C", "C", "C", "C", "C", "C", "C", "C", "Si", "Si", "Si", "Si", "Si", "Si", "Si", "Si", "Si", "C", "C", "C", "C", "C", "C", "C", "C", "C", "Si", "Si", "Si", "Si", "Si", "Si", "Si", "Si", "Si", "C", "C", "C", "C", "C", "C", "C", "C", "C", "Si", "Si", "Si", "Si", "Si", "Si", "Si", "Si", "Si", "C", "C", "C", "C", "C", "C", "C", "C", "C", "Si", "Si", "Si", "Si", "Si", "Si", "Si", "Si", "Si", "C", "C", "C", "C", "C", "C", "C", "C", "C", "Si", "Si", "Si", "Si", "Si", "Si", "Si", "Si", "Si", "C", "C", "C", "C", "C", "C", "C", "C", "C", "Si", "Si", "Si", "Si", "Si", "Si", "Si", "Si", "Si", "C", "C", "C", "C", "C", "C", "C", "C", "C", "Si", "Si", "Si", "Si", "Si", "Si", "Si", "Si", "Si", "C", "C", "C", "C", "C", "C", "C", "C", "C", "Si", "Si", "Si", "Si", "Si", "Si", "Si", "Si", "Si", "Ga", "Ga", "Ga", "Ga", "Au", "Au", "Ga", "Au", "Au", "Au", "Ga", "Ga", "Ga", "Au", "Au", "Au", "Au", "Ga", "Ga", "Ga", "Ga", "Ga", "Ga", "Ga", "Ga", "Au", "Au", "Au", "Au", "Ga", "Ga", "Ga", "Ga", "Ga", "Ga", "Ga", "Ga"], "cartesian_positions_angstrom": [[6.215, 2.086, -14.033], [-0.271, 6.821, -14.042], [3.275, 6.862, -14.027], [1.655, 2.757, -12.627], [1.502, 7.969, -12.417], [-1.213, 2.679, -12.346], [4.498, 2.888, -12.303], [-0.038, 4.954, -12.328], [2.739, 0.019, -12.337], [0.205, 0.125, -12.385], [3.199, 5.037, -12.292], [-3.303, 5.458, -12.322], [1.528, 7.988, -10.421], [-1.525, 2.659, -10.366], [-3.094, 5.331, -10.338], [4.616, 2.663, -10.336], [-0.0, 5.318, -10.372], [3.066, 5.324, -10.329], [3.064, -0.003, -10.367], [-0.007, 0.007, -10.372], [1.549, 2.665, -10.365], [6.157, 1.773, -9.801], [3.071, 7.104, -9.801], [-0.01, 7.099, -9.812], [-1.544, 4.436, -9.772], [4.603, 4.437, -9.724], [3.076, 1.772, -9.777], [0.011, 1.776, -9.771], [1.538, 4.432, -9.762], [-3.087, 7.11, -9.747], [6.156, 1.77, -7.89], [3.07, 7.108, -7.888], [0.0, 7.102, -7.898], [-1.542, 4.438, -7.874], [4.61, 4.438, -7.845], [3.073, 1.775, -7.871], [0.006, 1.778, -7.87], [-3.081, 7.106, -7.859], [1.533, 4.436, -7.864], [4.616, 0.885, -7.26], [7.69, 0.888, -7.254], [6.152, 3.545, -7.246], [1.536, 6.217, -7.257], [-1.536, 6.216, -7.253], [4.606, 6.219, -7.242], [-0.002, 3.551, -7.244], [3.07, 3.547, -7.238], [1.539, 0.891, -7.24], [1.538, 6.216, -5.353], [4.615, 0.886, -5.354], [3.074, 3.55, -5.342], [4.61, 6.217, -5.345], [7.69, 0.888, -5.351], [6.152, 3.548, -5.347], [-1.537, 6.216, -5.351], [1.538, 0.888, -5.343], [-0.003, 3.551, -5.346], [3.074, 7.105, -4.729], [6.152, 1.774, -4.73], [4.613, 4.439, -4.729], [-3.076, 7.103, -4.729], [-0.001, 1.775, -4.728], [-1.539, 4.44, -4.728], [0.001, 7.104, -4.731], [3.077, 1.774, -4.728], [1.536, 4.44, -4.729], [3.076, 7.103, -2.836], [6.152, 1.776, -2.836], [4.614, 4.44, -2.836], [-3.076, 7.103, -2.836], [0.0, 1.776, -2.836], [-1.538, 4.44, -2.836], [0.0, 7.103, -2.836], [3.076, 1.776, -2.836], [1.538, 4.44, -2.836], [0.0, 0.0, -2.205], [7.69, 2.664, -2.205], [6.152, 5.327, -2.205], [-1.538, 7.991, -2.205], [1.538, 2.664, -2.205], [0.0, 5.327, -2.205], [1.538, 7.991, -2.205], [4.614, 2.664, -2.205], [3.076, 5.327, -2.205], [0.0, 0.0, -0.312], [7.69, 2.664, -0.312], [6.152, 5.327, -0.312], [-1.538, 7.991, -0.312], [1.538, 2.664, -0.312], [0.0, 5.327, -0.312], [1.538, 7.991, -0.312], [4.614, 2.664, -0.312], [3.076, 5.327, -0.312], [3.076, 7.103, 0.312], [6.152, 1.776, 0.312], [4.614, 4.44, 0.312], [-3.076, 7.103, 0.312], [0.0, 1.776, 0.312], [-1.538, 4.44, 0.312], [0.0, 7.103, 0.312], [3.076, 1.776, 0.312], [1.538, 4.44, 0.312], [3.076, 7.103, 2.199], [6.152, 1.776, 2.199], [4.614, 4.44, 2.199], [-3.076, 7.103, 2.199], [0.0, 1.776, 2.199], [-1.538, 4.44, 2.199], [0.0, 7.103, 2.199], [3.076, 1.776, 2.199], [1.538, 4.44, 2.199], [1.538, 6.215, 2.83], [4.614, 0.888, 2.83], [3.076, 3.552, 2.83], [4.614, 6.215, 2.83], [7.69, 0.888, 2.83], [6.152, 3.552, 2.83], [-1.538, 6.215, 2.83], [1.538, 0.888, 2.83], [0.0, 3.552, 2.83], [1.541, 6.215, 4.731], [4.616, 0.886, 4.726], [3.08, 3.551, 4.731], [4.62, 6.215, 4.728], [7.695, 0.884, 4.728], [6.155, 3.551, 4.728], [-1.536, 6.216, 4.726], [1.542, 0.887, 4.727], [0.005, 3.552, 4.73], [3.083, 7.098, 5.35], [6.155, 1.773, 5.342], [4.618, 4.44, 5.35], [-3.071, 7.104, 5.351], [0.006, 1.774, 5.346], [-1.534, 4.442, 5.346], [-0.0, 7.102, 5.348], [3.079, 1.774, 5.349], [1.544, 4.44, 5.354], [6.159, 1.77, 7.228], [-1.53, 4.444, 7.237], [0.011, 1.774, 7.236], [4.624, 4.439, 7.246], [0.001, 7.101, 7.242], [3.09, 7.094, 7.245], [3.082, 1.775, 7.246], [-3.069, 7.106, 7.248], [1.549, 4.44, 7.253], [-1.53, 2.663, 7.845], [1.548, 7.98, 7.852], [4.626, 2.66, 7.863], [0.01, 5.327, 7.872], [6.16, 5.332, 7.872], [0.006, 0.002, 7.878], [1.543, 2.663, 7.874], [-1.533, 7.994, 7.879], [3.091, 5.321, 7.892], [-1.528, 2.663, 9.724], [1.555, 7.966, 9.734], [4.635, 2.656, 9.762], [6.166, 5.338, 9.775], [0.018, 5.329, 9.786], [1.542, 2.664, 9.78], [0.007, 0.004, 9.786], [3.083, 0.009, 9.8], [3.106, 5.31, 9.822], [6.173, 1.752, 10.344], [-1.532, 4.43, 10.369], [0.015, 7.118, 10.394], [3.097, 1.789, 10.402], [1.551, 4.431, 10.422], [-0.009, 1.784, 10.408], [3.089, 7.102, 10.417], [-3.066, 7.108, 10.43], [4.668, 4.417, 10.432], [6.61, 1.435, 12.662], [2.854, 2.295, 12.779], [-1.606, 4.093, 12.762], [0.395, 6.976, 12.805], [1.386, 4.496, 12.846], [-0.021, 1.901, 12.848], [-3.56, 7.288, 12.839], [4.78, 4.238, 12.847], [3.05, 6.944, 12.861], [-0.907, 5.686, 14.566], [1.519, 1.484, 14.932], [3.734, 5.451, 14.964], [6.124, 1.565, 15.066], [-3.356, 6.917, 15.473], [-0.694, 2.806, 15.587], [1.605, 6.869, 15.572], [3.814, 2.812, 15.343], [1.482, 4.221, 16.214], [3.781, 0.05, 15.948], [6.286, 4.267, 16.024], [8.339, 0.223, 16.419], [-3.401, 6.787, 18.066], [-0.823, 3.009, 18.167], [1.346, 7.092, 18.212], [3.729, 2.85, 17.963], [8.202, 0.338, 19.018], [5.991, 4.099, 18.682], [3.453, 0.081, 18.539], [1.456, 4.374, 18.849], [-0.843, 5.549, 19.39], [1.433, 1.632, 19.241], [3.782, 5.545, 19.431], [6.291, 1.982, 20.259], [8.5, 1.033, 21.5], [6.398, 4.539, 21.288], [4.192, 0.876, 20.989], [2.319, 4.299, 21.317]]}}], "notes_on_the_results": {"notes": ["the search could add or remove atoms at the chemical potentials given, as if from a reservoir, and the interface energy includes what that gained; had the two crystals been their only source, with pure elements left over, the same cells would give 1.54 J/m², or less if those elements reacted in turn"]}, "run_times": ["structure search with the learned potential PET-MAD, 3 runs (168 to 220 atoms): 631 to 1,182 s each on 16 vCPUs (AMD EPYC).", "r²SCAN relaxation in our DFT code (168 atoms): 90 s on 16 vCPUs (AMD EPYC).", "r²SCAN single point in our DFT code (168 atoms): 459 s on 16 vCPUs (AMD EPYC).", "structure search with the learned potential PET-MAD (211 atoms): 1,900 s on 16 vCPUs (AMD EPYC).", "r²SCAN relaxation of a contact's cell in our DFT code (211 atoms): 385 s on 16 vCPUs (Intel Xeon).", "r²SCAN single point of a contact's cell in our DFT code (211 atoms): 105 s on 32 vCPUs (Intel Xeon).", "r²SCAN single point of the bulk semiconductor in our DFT code (8 atoms): 3 s on 16 vCPUs (AMD EPYC).", "r²SCAN single points of the bulk references in our DFT code, 5 runs (1 to 8 atoms): 4 to 12 s each on 8 vCPUs (AMD EPYC, Intel Xeon).", "r²SCAN single points of the bulk references in our DFT code (2 atoms): 4 s on 16 vCPUs (AMD EPYC)."]}